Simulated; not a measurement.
{"formula": "SrZnOSe", "space_group": "P2_12_12_1", "property": "refractive index and optical absorption", "method": {"name": "r²SCAN by independent particles, moved to HSE06's gap, without excitons, local fields, phonons or spin–orbit coupling", "program": "dft", "known_error": "In our tests on 54 crystals with direct gaps over 1.2 eV, it missed the refractive index measured below the gap by 3% on average, while Abbe numbers were about a quarter too high, and absorption near the edge was often only half the measured."}, "notes": ["The onsets share the error of HSE06's gap. In our tests on 150 semiconductors to which it gave 1 to 4 eV, HSE06 missed the measured gap by 0.3 eV on average, and was up to about 1 eV too narrow in ionic ones.", "The remaining notes are on the crystal's structure and ground state.", "The gap in r²SCAN is typically 20 to 30% too narrow, by our tests."], "caution": "Some of these results are doubtful; see the notes after them.", "structure": {"cell": {"a": 6.043, "b": 6.931, "c": 7.758}, "sites": [["Sr", "4a", 0.0987, 0.0144, 0.157], ["Zn", "4a", 0.0831, 0.6687, 0.8957], ["O", "4a", 0.1266, 0.2145, 0.4147], ["Se", "4a", 0.1096, 0.3177, 0.8547]], "relaxed_in": "r²SCAN", "starting_structure": "a calculated one from the Open Quantum Materials Database"}, "values": {"refractive_index_at_long_wavelengths": 2.15, "electronic_permittivity": 4.64, "refractive_index_at_589_nm": 2.24, "refractive_index_at_589_nm_by_polarisation": {"along a": 2.19, "along b": 2.33, "along c": 2.2}, "birefringence_at_long_wavelengths": 0.113, "birefringence_at_589_nm": 0.133, "abbe_number": 18, "onset_of_direct_absorption_at_1_per_μm_eV": 3.43, "onset_above_band_gap_eV": 0.06, "onset_of_direct_absorption_at_10_per_μm_eV": 4.33, "direct_absorption_at_589_nm_per_μm": 0, "efficiency_of_an_ideal_solar_cell_0.5_μm_thick_by_direct_absorption_percent": 1.6}, "ground_state": {"method": "r²SCAN", "program": "dft", "energy_above_hull_meV_per_atom": 53, "magnetic_order": "none"}, "notes_on_the_results": {"notes": ["Every transition is moved up by 0.60 eV, which makes the least direct gap 3.36 eV, as in HSE06. That is also its band gap.", "The transition across r²SCAN's least direct gap, at Γ, is allowed: its Kane energy 2|p|²/m is 2.64 eV, as a mean over polarisations (7.9 along a, 0.00 along b and 0.00 along c). Another strong transition lies only 0.05 eV higher, and isn't counted.", "Some polarisation reaches 1 per μm at 3.38 eV, and at 3.61 eV all of them do, a spread of 0.22 eV. By axis, it is first reached at 3.38 eV along a, 3.61 eV along b and 3.43 eV along c.", "Up to 10 eV, the mean ε₂, smoothed by 0.1 eV, has a peak of 8.1 at 6.1 eV.", "Spin–orbit coupling, which is left out, narrows the band gap by 0.07 eV, and may move the onsets by as much.", "The remaining notes are on the crystal's structure and ground state.", "Another structure of this formula, one from OQMD in space group P6_3mc, lies 53 meV per atom below the crystal."]}, "run_times": {"this_property": ["HSE06 single point with band energies (16 atoms, 36 k-points, bands at 6 k-points): 28 s on 16 vCPUs (Intel Xeon).", "r²SCAN single point with independent-particle optics (16 atoms, 48 k-points, 24-point k-mesh for the optics, 171 bands, k·p interpolation between the k-points): 92 s on 4 vCPUs (Intel Xeon).", "r²SCAN single point with independent-particle optics (16 atoms, 48 k-points, 1 k-point for the optics, 50 empty bands): 41 s on 4 vCPUs (Intel Xeon).", "Together these used 16 vCPU-minutes."]}}